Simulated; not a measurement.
{"formula": "Ca2GaSi", "space_group": "Amm2", "property": "Bader charges", "method": {"name": "r²SCAN, with Bader's analysis of the density", "program": "our DFT code", "known_error": "In our tests on over 100 crystals, our DFT code's and VASP's mean charges of an element differed by 0.01 e in the median, and by about 0.3 e at most, in perchlorates, where our DFT code's match a calculation with all the electrons."}, "notes": ["A Bader charge is not an oxidation state: in a salt it's usually smaller, and in an alloy it also counts how the atoms share the space.", "Our own script averages the atoms' charges, and gives any maximum of the density on a bond between two like atoms of a non-metal or metalloid to those atoms.", "Electrons between the atoms, as in an electride, count as an atom's unless the density has a maximum there."], "structure": {"cell": {"a": 4.082, "b": 4.441, "c": 11.019}, "sites": [["Ca", "2a", 0, 0, 0], ["Ca", "2b", 0.5, 0, 0.281], ["Ga", "2a", 0, 0, 0.7063], ["Si", "2b", 0.5, 0, 0.5714]], "relaxed_in": "r²SCAN", "starting_structure": "a calculated one from the Materials Project"}, "values": {"mean_charges_e": {"Ca": 1.36, "Ga": -1.15, "Si": -1.57}, "mean_basin_volumes_Å3": {"Ca": 15.5, "Ga": 33.1, "Si": 35.7}}, "ground_state": {"method": "r²SCAN", "program": "our DFT code", "energy_above_hull_meV_per_atom": 0, "magnetic_order": "none"}, "run_times": {"this_property": ["Our DFT code, r²SCAN single point with Bader charges (4 atoms, 2,048 k-points): 51 s on 4 vCPUs (AMD EPYC)."]}}